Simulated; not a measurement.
{"formula": "LaY2Cu4Ga2", "space_group": "C2/m", "property": "relaxed structure and formation energy", "method": {"name": "r²SCAN", "program": "dft", "known_error": "On alloys and other crystals with few anions or none in our tests, it missed measured formation enthalpies by 0.05 eV per atom and volumes by 1.5% on average. Its competing phases and elements may have used any of our builds. Put on one zero, their energies agreed within 0.13 meV per atom in nine of ten, but about one magnetic run in fifty ended in another state."}, "notes": ["A learned potential took the relaxation's first steps, and DFT finished it. No distortion of lower symmetry was looked for, except any that an order of spins or orbitals brings, so the crystal may be unstable against one.", "The hull is built from a list of measured and predicted phases of these elements, in the same method. Most of those were relaxed by a learned potential and then loosely by DFT, which in a few left the potential's cell as it was.", "In our tests the cohesive energies of 22 transition metals missed by 0.4 eV per atom on average, and a compound carries its elements' errors in proportion.", "The states at the Fermi level are averaged over about 0.1 eV.", "A label such as Cu1 counts that element's sites, in the structure's order.", "The formation energy is relative to double hcp La, hcp Y (ferromagnetic in r²SCAN, unlike the real metal; the moments lower that metal by about 40 meV per Y atom), fcc Cu and α-Ga.", "Our list of phases has no other structure of this formula, so none was compared."], "values": {"formation_energy_eV_per_atom": -0.401, "energy_above_hull_meV_per_atom": 51, "cohesive_energy_eV_per_atom": 4.11, "band_gap_eV": 0.0, "states_at_fermi_level_per_eV_per_atom": 0.73, "unenhanced_sommerfeld_coefficient_mJ_per_K2_per_mol_of_atoms": 1.72, "density_g_per_cm3": 6.73, "volume_Å3_per_atom": 19.47, "magnetic_order": "none", "dimensions_of_bonding": 3, "is_polar": false, "nearest_neighbours_Å": {"Cu–Ga": 2.51, "Y–Cu": 2.9, "La–Cu": 2.96}, "neighbours": {"La": "8 Cu (2 at 2.96, 4 at 3.14 and 2 at 3.32 Å), 6 Ga (2 at 3.48 and 4 at 3.60 Å) and 4 Y at 3.82 Å", "Y": "6 Cu (1 at 2.90, 2 at 2.97 and 3 at 3.02 Å), 4 Ga (1 at 3.15, 1 at 3.20 and 2 at 3.25 Å), 3 Y (1 at 3.47 and 2 at 3.63 Å) and 2 La at 3.82 Å", "Cu1": "2 Ga at 2.51 Å, 2 Cu at 2.55 and 2.80 Å, 5 Y (2 at 2.97 and 3 at 3.02 Å) and 1 La at 3.32 Å", "Cu2": "3 Ga (2 at 2.52 and 1 at 2.56 Å), 3 Cu (2 at 2.54 and 1 at 2.80 Å), 1 Y at 2.90 Å and 3 La (1 at 2.96 and 2 at 3.14 Å)", "Ga": "5 Cu (2 at 2.51, 2 at 2.52 and 1 at 2.56 Å), 4 Y (1 at 3.15, 1 at 3.20 and 2 at 3.25 Å) and 3 La (1 at 3.48 and 2 at 3.60 Å) [icosahedron]"}, "lowest_mixture_of_other_formulas": [{"formula": "YCuGa", "space_group": "Pnma", "share_of_atoms": 0.667, "formation_energy_eV_per_atom": -0.58, "structure_is_from": "Alexandria"}, {"formula": "LaCu2", "space_group": "P6/mmm", "share_of_atoms": 0.333, "formation_energy_eV_per_atom": -0.195, "structure_is_from": "the Materials Project"}], "energy_above_that_mixture_meV_per_atom": 51}, "structure": {"cell": {"a": 10.276, "b": 4.168, "c": 8.305, "beta": 99.87}, "sites": [["La", "2a", 0, 0, 0], ["Y", "4i", 0.3762, 0, 0.6183], ["Cu", "4i", 0.084, 0, 0.6319], ["Cu", "4i", 0.27, 0, 0.9205], ["Ga", "4i", 0.3149, 0, 0.2335]], "relaxed_in": "r²SCAN", "before_relaxation": {"source": "a calculated one from the Open Quantum Materials Database", "space_group": "C2/m", "cell": {"a": 10.197, "b": 4.212, "c": 8.333, "beta": 98.68}, "sites": [["La", "2a", 0, 0, 0], ["Y", "4i", 0.3745, 0, 0.6179], ["Cu", "4i", 0.082, 0, 0.6317], ["Cu", "4i", 0.2734, 0, 0.9221], ["Ga", "4i", 0.3161, 0, 0.2342]]}}, "notes_on_the_results": {"notes": ["No lower state came from starting with parallel spins."]}, "run_times": {"relaxation_and_ground_state": ["The learned potential PET-MAD, first guess at the structure, which DFT may not use (9 atoms): 10 s on 4 vCPUs (Intel Xeon).", "r²SCAN single point, 2 runs (9 atoms): 15 s (200 k-points, light settings) and 26 s (60 k-points, spin-polarised) on 4 vCPUs (AMD EPYC).", "r²SCAN single point, 3 runs (9 atoms): from 6 s (480 k-points) to 15 s (200 k-points, spin-polarised, light settings) on 16 vCPUs (AMD EPYC), summing to 30 s.", "r²SCAN relaxation, 2 runs (9 atoms): 16 s (240 k-points, 6 steps) and 18 s (480 k-points, 4 steps) on 16 vCPUs (AMD EPYC).", "r²SCAN single point with band energies (9 atoms, 288 k-points, bands at 369 k-points): 16 s on 16 vCPUs (AMD EPYC).", "Together these used 25 vCPU-minutes."]}}